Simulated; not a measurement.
{"material": "amorphous SiO₂/largely crystalline HfO₂ with an oxide layer of 75% Ac and 25% Lu", "family": "dipole layers between amorphous silica and largely crystalline hafnia", "design": {"dopant": "Ac", "codopant": "Lu", "share": 25}, "added_cations_1e14_per_cm2": {"Ac": 5.44, "Lu": 1.81}, "method": "Learned potentials made this structure. NEP89 quenched the two films, and PET-MAD relaxed them, and then, with every mass set to 25 u, melted the middle of the stack at 5000 K, held it at 3200 K for 4.5 ps, cooled it to 1400 K in 9 ps and then to 100 K, and relaxed it. r²SCAN at 500 eV (PAW, Γ point, dipole correction) then relaxed it for up to 12 steps, towards 0.12 eV/Å. Atoms tagged 0 stayed where the potentials put them, and those tagged 2 moved as one body. The undoped stacks' and crystalline oxides' values were calculated beforehand in the DFT code, with the same PAW files. A threshold shift is the vacuum step of a blank, which is the same stack with a layer of HfO₂, less this stack's.", "check_against_measurements": "This method missed its check: for six elements, differences between mean shifts were 0.32 V off, where 0.25 was allowed and predicting no change gives 0.44. That supports a large change's direction, and not its size. The other quantities are unchecked. No measured shift was compared for Ac. No measured shift was compared for Lu.", "limits": "There is no silicon channel, gate metal or fixed charge, and the layer was put at the interface by hand. The potentials have no explicit long-range electrostatics. PET-MAD's energies favour large dipoles more than r²SCAN's do, so it probably exaggerates differences between layers. The slab's free faces can set its gap. The melt's height is fixed by an assumed volume for each oxide, which the added thickness mostly repeats.", "note": "This is one small glass. Its step scatters from glass to glass by 0.6 to 1.2 V, depending on the layer, so only the mean of many is a prediction. A state's shares are as the DFT code divides it among the atoms, and another division would give other shares.", "zero_of_the_shifts": "The blank only adds HfO₂ to HfO₂, which should shift nothing, yet its vacuum step lies 0.26 ± 0.05 V from that of the stack with no layer, for an unknown cause. So the zero of these shifts is unsure by about that much, and those from the blank were mostly more negative than the measured ones.", "threshold_shift_of_all_cells_V": {"mean": -0.499, "standard_error": 0.071, "cells": 128, "mean_from_the_stack_with_no_layer": -0.234}, "r2SCAN": {"vacuum_step_hafnia_less_silica_eV": -0.75, "slab_gap_eV": 3.786, "highest_filled_state_shares": {"Si": 0.02, "O": 0.82, "Hf": 0.01, "Lu": 0.11, "Ac": 0.04}, "lowest_empty_state_shares": {"Si": 0.19, "O": 0.65, "Hf": 0.03, "Lu": 0.01, "Ac": 0.11}, "threshold_shift_V": -0.49, "largest_force_left_eV_per_angstrom": 0.596, "dopants": {"Ac": {"effective_coordination_number": 5.39, "oxygen_bond_angstrom": 2.528, "share_of_its_oxygens_on_Si": 0.46, "share_of_its_oxygens_on_Hf": 0.46}, "Lu": {"effective_coordination_number": 5.34, "oxygen_bond_angstrom": 2.158, "share_of_its_oxygens_on_Si": 0.33, "share_of_its_oxygens_on_Hf": 0.33}}, "Si_O_Si_bridges": 41, "oxygens_on_one_Si": 14, "O_O_bonds": 0}, "structure_from_the_learned_potentials": {"cell_angstrom": [10.5, 10.5, 30.0], "elements": "Si Si O O O O Si Si O Si Si Si O O Si O O O O O Si Si Si O Si Si O O Si Si O Si O O O O O Si Si O O O O O O O O O O O Si O Si O O O Si O O O Si O O O O O O O O Si Si O O O O O Hf Hf Hf O O O Hf O O O O O Hf O Hf O Hf O O O O Hf O O Hf O Hf Hf Hf O O Hf Hf O Hf O O O O O Hf O O O O O Hf Hf Hf O Hf O Hf O O O O O O Hf O O O O O Hf O Hf O Lu O O O O O O Ac O O O Ac Ac Ac O Lu Ac Ac O", "tags": "11101110100010000010101010011111000100001110011001001010010111100110010111211111121212222121212112221222111211222212111221212112221111222222112111111111111111111111", "positions_angstrom": [[0.868, 1.174, 13.813], [8.52, 0.685, 9.326], [1.835, 5.699, 9.759], [2.651, 1.291, 7.374], [1.185, 10.127, 13.794], [7.679, 8.656, 12.793], [4.199, 7.061, 11.542], [8.625, 1.405, 6.265], [8.207, 6.136, 11.603], [2.862, 2.906, 7.305], [1.826, 6.92, 8.658], [10.411, 3.842, 6.215], [3.059, 6.924, 12.683], [6.499, 3.457, 7.538], [7.624, 4.631, 7.582], [4.256, 3.054, 6.384], [7.015, 5.874, 6.759], [8.949, 10.359, 5.842], [5.713, 7.042, 12.138], [7.37, 8.236, 5.717], [9.61, 3.442, 12.439], [3.783, 0.12, 7.412], [3.044, 4.617, 10.046], [3.461, 9.398, 6.381], [7.251, 7.491, 11.793], [7.291, 8.768, 8.923], [8.755, 1.414, 7.908], [1.734, 10.244, 10.737], [0.467, 9.276, 10.315], [8.363, 4.744, 10.722], [10.42, 8.355, 11.478], [3.342, 2.292, 12.148], [2.096, 7.242, 5.512], [6.136, 8.044, 8.033], [7.091, 1.838, 5.779], [4.709, 2.67, 12.858], [9.135, 4.276, 7.128], [0.604, 6.722, 5.999], [6.324, 7.329, 6.569], [3.176, 3.6, 8.764], [0.7, 1.075, 18.436], [10.015, 1.912, 13.051], [8.233, 1.682, 10.509], [7.843, 4.937, 9.146], [9.776, 2.42, 5.633], [7.344, 8.028, 10.294], [1.312, 8.308, 9.277], [1.421, 3.504, 6.798], [3.222, 7.095, 7.835], [9.917, 4.178, 10.915], [3.409, 7.758, 6.356], [8.639, 8.682, 7.964], [9.013, 4.93, 17.195], [4.869, 7.239, 5.848], [3.97, 8.642, 11.017], [10.0, 7.893, 5.734], [8.78, 8.806, 6.315], [2.152, 1.977, 13.211], [7.026, 10.352, 9.171], [7.931, 3.65, 12.03], [1.382, 0.98, 16.857], [7.28, 2.037, 17.282], [2.772, 3.558, 11.252], [5.224, 0.85, 7.188], [3.758, 9.966, 8.873], [2.588, 2.049, 16.964], [4.176, 5.741, 10.512], [0.204, 5.249, 5.378], [0.657, 6.54, 7.616], [3.31, 10.042, 10.436], [5.748, 2.313, 6.666], [9.813, 10.24, 9.689], [0.531, 1.465, 15.493], [8.615, 8.001, 19.316], [7.904, 2.455, 24.616], [4.277, 6.95, 16.199], [4.663, 7.654, 20.483], [7.483, 5.922, 19.475], [4.799, 4.218, 20.461], [0.708, 9.554, 20.761], [6.386, 4.186, 19.215], [2.655, 5.96, 24.61], [10.282, 7.557, 20.46], [10.346, 2.458, 24.559], [1.819, 9.896, 16.86], [7.906, 5.954, 24.611], [2.648, 9.459, 24.614], [10.3, 7.711, 22.602], [9.051, 7.707, 24.189], [3.791, 3.922, 18.596], [6.464, 9.455, 23.089], [8.572, 0.352, 19.425], [9.052, 0.704, 24.191], [3.656, 2.497, 20.72], [7.577, 4.202, 22.799], [3.527, 9.42, 20.815], [6.192, 2.363, 20.972], [3.798, 0.706, 24.189], [5.05, 0.705, 22.604], [7.579, 0.703, 22.803], [6.106, 7.338, 16.8], [5.051, 7.704, 22.602], [3.798, 7.708, 24.186], [3.801, 4.207, 24.19], [10.201, 0.908, 20.453], [3.368, 0.649, 18.942], [9.012, 2.564, 20.596], [1.215, 5.96, 23.083], [2.408, 2.569, 19.067], [3.686, 5.929, 20.307], [6.464, 5.954, 23.088], [7.578, 7.706, 22.801], [5.05, 4.206, 22.606], [10.302, 0.706, 22.603], [0.974, 5.981, 20.911], [10.347, 5.959, 24.556], [2.262, 9.439, 19.145], [9.021, 5.891, 20.727], [6.148, 5.996, 21.016], [2.328, 7.711, 22.795], [2.33, 0.71, 22.797], [0.876, 7.924, 18.765], [6.464, 2.452, 23.089], [7.429, 2.399, 19.269], [1.212, 9.46, 23.084], [10.27, 5.928, 17.226], [4.685, 0.717, 20.58], [10.342, 9.46, 24.558], [1.215, 2.459, 23.086], [2.653, 2.459, 24.615], [6.379, 9.335, 17.247], [3.554, 8.067, 18.699], [7.478, 7.623, 15.457], [7.604, 5.896, 17.384], [5.089, 9.455, 24.556], [9.052, 4.204, 24.186], [5.095, 2.455, 24.563], [5.097, 5.959, 24.562], [7.9, 9.456, 24.622], [2.329, 4.208, 22.799], [1.038, 2.409, 20.862], [10.285, 4.244, 20.416], [10.301, 4.205, 22.6], [7.156, 9.454, 19.118], [5.016, 9.917, 14.944], [7.18, 9.531, 14.645], [8.831, 10.185, 15.82], [1.1, 4.093, 18.91], [6.155, 9.392, 20.87], [0.968, 7.386, 14.877], [5.991, 0.772, 19.036], [8.869, 4.243, 18.742], [0.555, 6.512, 12.707], [3.873, 0.919, 11.228], [6.096, 7.433, 18.942], [8.964, 3.873, 16.049], [5.146, 1.076, 16.638], [6.54, 1.436, 12.094], [2.445, 5.956, 17.988], [10.188, 4.472, 13.476], [8.657, 1.838, 15.662], [3.023, 8.601, 14.621], [9.963, 8.22, 16.453], [7.107, 1.283, 14.346]]}, "structure_after_r2SCAN": {"cell_angstrom": [10.5, 10.5, 30.0], "elements": "Si Si O O O O Si Si O Si Si Si O O Si O O O O O Si Si Si O Si Si O O Si Si O Si O O O O O Si Si O O O O O O O O O O O Si O Si O O O Si O O O Si O O O O O O O O Si Si O O O O O Hf Hf Hf O O O Hf O O O O O Hf O Hf O Hf O O O O Hf O O Hf O Hf Hf Hf O O Hf Hf O Hf O O O O O Hf O O O O O Hf Hf Hf O Hf O Hf O O O O O O Hf O O O O O Hf O Hf O Lu O O O O O O Ac O O O Ac Ac Ac O Lu Ac Ac O", "tags": "11101110100010000010101010011111000100001110011001001010010111100110010111211111121212222121212112221222111211222212111221212112221111222222112111111111111111111111", "positions_angstrom": [[0.643, 0.997, 13.464], [8.572, 0.654, 9.317], [1.87, 5.715, 9.778], [2.651, 1.291, 7.374], [0.843, 9.935, 13.532], [7.442, 8.997, 12.481], [4.284, 7.018, 11.425], [8.625, 1.405, 6.265], [8.254, 6.177, 11.664], [2.862, 2.906, 7.305], [1.826, 6.92, 8.658], [10.411, 3.842, 6.215], [3.106, 6.799, 12.478], [6.499, 3.457, 7.538], [7.624, 4.631, 7.582], [4.256, 3.054, 6.384], [7.015, 5.874, 6.759], [8.949, 10.359, 5.842], [5.772, 6.995, 12.047], [7.37, 8.236, 5.717], [9.586, 3.28, 12.18], [3.783, 0.12, 7.412], [3.095, 4.628, 10.026], [3.461, 9.398, 6.381], [7.282, 7.559, 11.743], [7.291, 8.768, 8.923], [8.755, 1.414, 7.908], [1.728, 10.134, 10.792], [0.458, 9.174, 10.326], [8.349, 4.814, 10.716], [10.401, 8.128, 11.366], [3.267, 2.231, 12.109], [2.096, 7.242, 5.512], [6.136, 8.044, 8.033], [7.091, 1.838, 5.779], [4.537, 2.53, 13.013], [9.135, 4.276, 7.128], [0.604, 6.722, 5.999], [6.324, 7.329, 6.569], [3.176, 3.6, 8.764], [0.379, 1.151, 17.856], [9.855, 1.691, 12.642], [8.326, 1.706, 10.45], [7.843, 4.937, 9.146], [9.776, 2.42, 5.633], [7.419, 7.866, 10.175], [1.339, 8.336, 9.203], [1.421, 3.504, 6.798], [3.222, 7.095, 7.835], [9.889, 4.198, 10.754], [3.409, 7.758, 6.356], [8.639, 8.682, 7.964], [8.767, 4.866, 16.645], [4.869, 7.239, 5.848], [4.034, 8.64, 10.985], [10.0, 7.893, 5.734], [8.78, 8.806, 6.315], [1.99, 1.772, 12.953], [7.026, 10.352, 9.171], [7.916, 3.662, 11.911], [1.172, 0.925, 16.402], [7.059, 2.171, 16.734], [2.849, 3.59, 11.257], [5.224, 0.85, 7.188], [3.758, 9.966, 8.873], [2.408, 1.967, 16.421], [4.287, 5.723, 10.349], [0.204, 5.249, 5.378], [0.657, 6.54, 7.616], [3.295, 10.005, 10.422], [5.748, 2.313, 6.666], [9.838, 10.188, 9.692], [0.317, 1.421, 15.073], [8.368, 7.991, 18.689], [7.618, 2.409, 23.993], [4.201, 6.829, 15.551], [4.431, 7.582, 19.835], [7.229, 5.872, 18.887], [4.519, 4.204, 19.835], [0.434, 9.499, 20.168], [6.158, 4.141, 18.673], [2.368, 5.913, 23.987], [10.015, 7.505, 19.832], [10.059, 2.412, 23.936], [1.578, 9.85, 16.424], [7.62, 5.907, 23.988], [2.361, 9.412, 23.991], [10.013, 7.664, 21.98], [8.764, 7.661, 23.566], [3.579, 3.875, 17.953], [6.177, 9.408, 22.466], [8.278, 0.341, 18.852], [8.765, 0.658, 23.568], [3.417, 2.497, 20.146], [7.29, 4.155, 22.177], [3.301, 9.3, 20.236], [5.928, 2.264, 20.373], [3.511, 0.66, 23.566], [4.763, 0.659, 21.982], [7.293, 0.656, 22.18], [5.991, 7.171, 16.191], [4.764, 7.658, 21.979], [3.511, 7.662, 23.563], [3.514, 4.161, 23.568], [9.942, 0.882, 19.826], [2.945, 0.619, 18.532], [8.769, 2.522, 20.03], [0.928, 5.914, 22.46], [2.18, 2.567, 18.515], [3.426, 5.883, 19.719], [6.178, 5.908, 22.465], [7.292, 7.66, 22.178], [4.763, 4.159, 21.983], [10.015, 0.66, 21.98], [0.698, 5.934, 20.324], [10.06, 5.913, 23.933], [2.047, 9.314, 18.601], [8.761, 5.839, 20.116], [5.897, 5.974, 20.408], [2.041, 7.664, 22.172], [2.043, 0.663, 22.175], [0.656, 7.842, 18.187], [6.177, 2.406, 22.466], [7.172, 2.33, 18.716], [0.925, 9.413, 22.461], [9.947, 5.926, 16.816], [4.432, 0.657, 19.942], [10.056, 9.413, 23.936], [0.928, 2.412, 22.463], [2.366, 2.412, 23.992], [6.144, 9.176, 16.547], [3.34, 7.981, 18.056], [7.402, 7.549, 14.876], [7.314, 5.705, 16.793], [4.802, 9.408, 23.934], [8.765, 4.157, 23.564], [4.808, 2.408, 23.94], [4.81, 5.912, 23.939], [7.613, 9.409, 23.999], [2.042, 4.162, 22.177], [0.781, 2.383, 20.268], [10.047, 4.204, 19.79], [10.014, 4.158, 21.978], [6.876, 9.451, 18.411], [4.821, 10.225, 14.351], [6.936, 9.622, 14.511], [8.608, 10.216, 15.683], [0.872, 4.073, 18.3], [5.912, 9.362, 20.213], [1.218, 7.043, 14.823], [5.678, 0.732, 18.342], [8.637, 4.132, 18.156], [0.691, 6.203, 12.564], [3.837, 0.942, 11.116], [5.884, 7.372, 18.312], [8.813, 3.92, 15.408], [4.918, 1.733, 15.621], [6.437, 1.311, 11.803], [2.154, 5.913, 17.188], [10.416, 4.099, 13.24], [8.57, 1.841, 15.319], [2.965, 8.665, 14.289], [9.843, 8.195, 15.924], [7.022, 1.342, 14.028]]}, "run_times": ["melt and quench of 2 cells with the learned potential PET-MAD, 64 runs (164 atoms): 3,224 to 7,169 s each on 4 vCPUs (AMD EPYC, Intel Xeon).", "r²SCAN relaxation, 128 runs (164 atoms): 343 to 2,541 s each on 16 vCPUs (AMD EPYC, Intel Xeon).", "HSE06 single point, 4 runs (164 atoms): 760 to 2,092 s each on 16 vCPUs (AMD EPYC, Intel Xeon)."]}